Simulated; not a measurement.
{"formula": "Mg6AlBi", "space_group": "Amm2", "property": "optical response and colour of a metal", "method": {"name": "r²SCAN", "program": "dft", "known_error": "In our tests on 21 metals, its reflectance near 633 nm missed the measured one by 4 percentage points in the median, but by 19 to 28 in copper, TiN and AuAl₂, and in an earlier test by 38 in VN."}, "notes": ["The spectrum is that of independent particles, without local fields or spin–orbit coupling. The free electrons' damping isn't calculated, but taken as 0.1 eV. The transitions between bands are smeared by 0.1 eV, and their lifetimes, which would smooth peaks and dips, are left out.", "A reflectance is a flat surface's at normal incidence, and the colour is that of its mirror reflection in daylight. They and ε are means over polarisations. The film is free-standing and has that mean ε, and the sunlight is AM1.5G. The sphere is far smaller than the wavelength, and a value for a range is a mean over photon energy.", "The lowest plasmon is taken as the first energy at which ε₁ rises through zero with an ε₂ under 2, or under 5 if that zero is sharp. The strongest peak of energy loss can lie far higher. Over 8 eV ε₁ often grazes zero, so the plasmon can be many eV wide, and another zero could have counted. Its energy hasn't been tested against measurement."], "values": {"unscreened_plasma_energy_of_free_electrons_eV": 5.98, "least_unscreened_plasma_energy_over_polarisations_eV": 5.62, "polarisation_of_plasmon_and_onset": "none, as they are those of the mean ε", "lowest_plasmon_eV": 11.91, "interband_onset_eV": null, "reflectance_percent": {"450 nm": 83, "550 nm": 83, "633 nm": 82, "650 nm": 82}, "permittivity_at_633_nm": {"ε1": -31, "ε2": 24}, "interband_ε2": {"0.5 eV": 127, "0.75 eV": 105, "1 eV": 74, "1.25 eV": 57, "1.5 eV": 39, "2 eV": 22, "3 eV": 6.4, "5 eV": 1.4}, "plasmonic_quality_−ε1/ε2_at_633_nm": 1.3, "colour_CIELAB": {"L*": 93, "a*": 0, "b*": 0, "C*": 1}, "sunlight_absorbed_by_an_opaque_piece_percent": 18, "daylight_through_a_10_nm_film_percent": 15, "width_of_hyperbolic_range_eV": 0.0, "absorption_of_a_small_sphere_in_water_um2_per_um3": {"400 to 700 nm": 6.8, "700 to 1350 nm": 1.9}, "mean_interband_ε2_from_800_to_2500_nm": 77}, "structure": {"cell": {"a": 5.145, "b": 6.481, "c": 10.871}, "sites": [["Mg", "2a", 0, 0, 0], ["Mg", "2a", 0, 0, 0.4947], ["Mg", "4d", 0, 0.2358, 0.247], ["Mg", "4e", 0.5, 0.2492, 0.5779], ["Al", "2b", 0.5, 0, 0.3303], ["Bi", "2b", 0.5, 0, 0.8278]], "relaxed_in": "r²SCAN", "starting_structure": "a calculated one from the Alexandria database"}, "ground_state": {"method": "r²SCAN", "program": "dft", "energy_above_hull_meV_per_atom": 117, "magnetic_order": "none"}, "notes_on_the_results": {"notes": ["The free electrons' plasma energy is 5.98 eV (6.2 along a, 5.6 along b and 6.1 along c). With the transitions between bands, the lowest plasmon lies at 11.91 eV, where the mean ε₁ rises through zero and ε₂, with the free electrons' part, is 0.14.", "The mean ε₂ of the transitions between bands is already over 1 at 0.3 eV, the lowest energy that is looked at, so no onset is given. A clear window, in which it stays under 1 just above the plasmon, is looked for only where the plasmon lies under 5 eV.", "At 633 nm, depending on the polarisation, it reflects 85% along a, 81% along b and 80% along c, a contrast of 5 points.", "The absorption of a small sphere of it in water has no strong, clear peak between 0.5 and 5 eV, but rises to 141 μm² per μm³ by 5 eV. The sphere's plasmon needs ε₁ near −3.5 and a small ε₂."]}, "run_times": {"this_property": ["r²SCAN single point with independent-particle optics (8 atoms, 336 k-points, 168-point k-mesh for the optics, 95 bands, k·p interpolation between the k-points): 69 s on 4 vCPUs (AMD EPYC)."]}}